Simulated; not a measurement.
{"formula": "LiTl3Ce2S6", "space_group": "C2/m", "property": "spin–orbit splittings at the band edges", "method": {"name": "r²SCAN with spin–orbit coupling", "program": "dft", "known_error": "In our tests on 11 semiconductors with no atom heavier than tellurium, r²SCAN's split-off energies were typically 5% under the measured ones (in Carrier and Wei, arXiv:cond-mat/0403409), while its gaps are usually too narrow, and its spin splittings have had only one test against measurement (Sakano et al., arXiv:1205.3005)."}, "notes": ["The bands, and so the gap, were made self-consistent with spin–orbit coupling, with no atom moved.", "The crystal has an inversion, which with time reversal keeps every level twofold, so no band's spins are split.", "Coordinates of k are in the reciprocal axes of the conventional cell.", "The remaining notes are on the crystal's structure and ground state.", "r²SCAN leaves the 4f electron of trivalent Ce at the Fermi level, which can make an insulator a metal. A partly filled 4f shell has several states in r²SCAN, and a calculation can end in one that is up to 0.1 eV per atom above the lowest.", "Without spin–orbit coupling, a narrow gap in r²SCAN+rVV10 of a compound of Sb, Te, Hg or Tl can be too wide as well as too narrow."], "caution": "The crystal's structure or ground state is in some doubt; see the notes after the results.", "values": {"r²SCAN_gap_without_the_coupling_eV": 0.87, "r²SCAN_gap_with_the_coupling_eV": 0.78, "valence_top_at": "zone-boundary point k = (0, 0, 0.5)", "conduction_bottom_at": "near k = (0, 0.33, 0)", "valence_spin_splitting_meV": 0, "valence_spin_splitting_coefficient_α_eV_Å": 0, "conduction_spin_splitting_meV": 0, "conduction_spin_splitting_coefficient_α_eV_Å": 0}, "structure": {"cell": {"a": 6.949, "b": 12.076, "c": 7.702, "beta": 107.17}, "sites": [["Li", "2a", 0, 0, 0], ["Tl", "2d", 0, 0.5, 0.5], ["Tl", "4h", 0, 0.1602, 0.5], ["Ce", "4g", 0, 0.333, 0], ["S", "4i", 0.2755, 0, 0.8056], ["S", "8j", 0.2409, 0.1734, 0.2054]], "relaxed_in": "r²SCAN+rVV10", "starting_structure": "a calculated one from the Alexandria database"}, "ground_state": {"method": "r²SCAN+rVV10", "program": "dft", "energy_above_hull_meV_per_atom": 30, "magnetic_order": "none"}, "notes_on_the_results": {"notes": ["Without the coupling, neither edge is a threefold level that lies clear of the other bands, so no split-off energy is given.", "The remaining notes are on the crystal's structure and ground state.", "Its Ce comes out tetravalent, with no moment, which is doubtful in a compound without N, O, F or Cl: in our tests Ce was trivalent in all 30 such compounds that had a gap and a measured structure, though most of their formulas ask for that. So the real crystal, if it exists, may have moments on Ce, and then a narrower gap or none, whatever the method's usual error."]}, "run_times": {"this_property": ["r²SCAN single point, 2 runs (12 atoms): 11 s (40 k-points) and 28 s (135 k-points) on 4 vCPUs (Intel Xeon).", "r²SCAN single point with band energies (12 atoms, 100 k-points, bands at 130 k-points): 13 s on 16 vCPUs (Intel Xeon).", "r²SCAN single point with band energies, 2 runs (12 atoms, 100 k-points): 22 s (bands at 20 k-points) and 25 s (bands at 17 k-points) on 4 vCPUs (Intel Xeon).", "r²SCAN+SOC single point with band energies (12 atoms, 48 k-points, with a search for the band edges over many further k-points): 8 s on 16 vCPUs (AMD EPYC).", "Together these used 11 vCPU-minutes."]}}